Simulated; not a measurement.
{"formula": "BaMg2As2", "space_group": "Fddd", "property": "spin–orbit splittings at the band edges", "method": {"name": "r²SCAN with spin–orbit coupling", "program": "dft", "known_error": "In our tests on 11 semiconductors with no atom heavier than tellurium, r²SCAN's split-off energies were typically 5% under the measured ones (in Carrier and Wei, arXiv:cond-mat/0403409), while its gaps are usually too narrow, and its spin splittings have had only one test against measurement (Sakano et al., arXiv:1205.3005)."}, "notes": ["The bands, and so the gap, were made self-consistent with spin–orbit coupling, with no atom moved.", "The crystal has an inversion, which with time reversal keeps every level twofold, so no band's spins are split.", "The remaining notes are on the crystal's structure and ground state.", "The gap in r²SCAN+rVV10 is typically 20 to 30% too narrow, by our tests."], "values": {"r²SCAN_gap_without_the_coupling_eV": 1.19, "r²SCAN_gap_with_the_coupling_eV": 1.16, "valence_top_at": "Γ", "conduction_bottom_at": "Γ", "valence_spin_splitting_meV": 0, "valence_spin_splitting_coefficient_α_eV_Å": 0, "conduction_spin_splitting_meV": 0, "conduction_spin_splitting_coefficient_α_eV_Å": 0}, "structure": {"origin_choice": 2, "cell": {"a": 8.68, "b": 11.026, "c": 11.346}, "sites": [["Ba", "8a", 0.125, 0.125, 0.125], ["Mg", "16g", 0.125, 0.125, 0.4932], ["As", "16f", 0.125, 0.4224, 0.125]], "relaxed_in": "r²SCAN+rVV10", "starting_structure": "a calculated one from the Alexandria database"}, "ground_state": {"method": "r²SCAN+rVV10", "program": "dft", "energy_above_hull_meV_per_atom": 68, "magnetic_order": "none"}, "notes_on_the_results": {"notes": ["Without the coupling, neither edge is a threefold level that lies clear of the other bands, so no split-off energy is given.", "The remaining notes are on the crystal's structure and ground state.", "The crystal lies 68 meV per atom above another structure of this formula, one from the Materials Project in space group P-3m1."]}, "run_times": {"this_property": ["r²SCAN single point, 2 runs (10 atoms): 5 s (32 k-points) and 17 s (192 k-points) on 4 vCPUs (Intel Xeon).", "r²SCAN single point with band energies, 2 runs (10 atoms, 32 k-points): 11 s (bands at 12 k-points) and 25 s (bands at 52 k-points) on 4 vCPUs (Intel Xeon).", "r²SCAN+SOC single point with band energies (10 atoms, 32 k-points, with a search for the band edges over many further k-points): 15 s on 16 vCPUs (Intel Xeon).", "Together these used 7.9 vCPU-minutes."]}}